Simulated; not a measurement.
{"formula": "Fe3B7O14", "space_group": "Cc", "property": "band gap", "method": {"name": "HSE06, without phonons or spin–orbit coupling", "program": "dft", "known_error": "In our tests on 44 magnetic insulators of 3d metals, HSE06 missed the measured gap, mostly an edge of absorption, by 0.7 eV on average, and was usually too wide."}, "notes": ["The least direct gap is taken within one spin.", "Coordinates of k are in the reciprocal axes of the conventional cell.", "The remaining notes are on the crystal's structure and ground state.", "r²SCAN+U can choose the wrong magnetic order, or give one to a crystal that really has none.", "With a U, an order of the d orbitals can distort a crystal far more than it really does."], "values": {"band_gap_eV": 1.61, "gap_type": "between opposite spins", "valence_top_at": "Γ", "conduction_bottom_at": "zone-boundary point k = (1, 0, 0)", "least_direct_gap_eV": 2.92, "least_direct_gap_at": "Γ", "sizes_of_the_largest_moments_within_atomic_spheres_μB": {"Fe": 3.84, "O": 0.16}}, "structure": {"cell": {"a": 14.727, "b": 8.488, "c": 8.597, "beta": 125.33}, "sites": [["Fe", "4a", 0, 0.0562, 0], ["Fe", "4a", 0.0004, 0.4402, 0.0105], ["Fe", "4a", 0.3102, 0.2516, 0.5114], ["B", "4a", 0.0102, 0.2532, 0.7166], ["B", "4a", 0.1507, 0.2486, 0.6515], ["B", "4a", 0.185, 0.2518, 0.0563], ["B", "4a", 0.2545, 0.0016, 0.7184], ["B", "4a", 0.2553, 0.492, 0.7172], ["B", "4a", 0.3361, 0.0962, 0.0549], ["B", "4a", 0.3364, 0.4026, 0.0518], ["O", "4a", 0.0714, 0.3323, 0.6506], ["O", "4a", 0.082, 0.1743, 0.9032], ["O", "4a", 0.1457, 0.0865, 0.6447], ["O", "4a", 0.1627, 0.4115, 0.0766], ["O", "4a", 0.2317, 0.163, 0.2306], ["O", "4a", 0.2315, 0.3256, 0.6499], ["O", "4a", 0.2696, 0.251, 0.0059], ["O", "4a", 0.2746, 0.485, 0.4016], ["O", "4a", 0.2794, 0.0273, 0.58], ["O", "4a", 0.3472, 0.0566, 0.9037], ["O", "4a", 0.359, 0.4662, 0.2321], ["O", "4a", 0.4407, 0.3707, 0.0769], ["O", "4a", 0.445, 0.1271, 0.23], ["O", "4a", 0.4658, 0.2666, 0.5798]], "relaxed_in": "r²SCAN+U (U = 2.5 eV on Fe)", "starting_structure": "a guess, made by putting other elements into another crystal's structure, and relaxing or resizing it with learned potentials"}, "ground_state": {"method": "r²SCAN+U", "program": "dft", "energy_above_hull_meV_per_atom": 0, "band_gap_eV": 1.11, "magnetic_order": "ferrimagnetic"}, "notes_on_the_results": {"notes": ["The valence top is in the minority spin, and the conduction bottom in the other.", "The remaining notes are on the crystal's structure and ground state.", "The crystal's relaxation began in space group R3c with 48 atoms in the primitive cell, and didn't keep that symmetry.", "Against the structure on which the magnetic orders were first compared, the lowest one's relaxation shifts atoms by up to 0.16 Å."]}, "run_times": {"this_property": ["HSE06 single point with band energies, 2 runs (48 atoms, 16 k-points, bands at 4 k-points, spin-polarised): 2.7 to 3.1 min each on 16 vCPUs (AMD EPYC).", "PBEsol+U single point, 2 runs (48 atoms, 9 k-points, spin-polarised): 25 to 37 s each on 4 vCPUs (AMD EPYC).", "PBEsol+U search for the lowest filling of the orbitals (48 atoms, 9 k-points, spin-polarised, light settings): 4.7 min on 4 vCPUs (AMD EPYC).", "Together these used 1.9 vCPU-hours."]}}